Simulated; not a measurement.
{"formula": "La6SbP2Te3", "space_group": "C2/m", "property": "surface energy and work function", "of": {"face": "(0 0 1)", "termination": "half a plane of Sb, with La at 0.98 Å beneath it as cut"}, "method": {"name": "r²SCAN+rVV10 on a slab", "program": "dft", "known_error": "In our r²SCAN tests, work functions were 0.2 eV too low on average and up to 0.7 (37 faces of 16 crystals), and five elements' mean surface energies within 21% of measurement; compounds' are untested."}, "notes": ["The surface stress is rough: in our test on one face of a metal, it went from 0.8 to 1.9 N/m with the mesh and the thickness.", "The cut leaves half of one plane on each side, and a face that ends in a whole plane can have very different values.", "The slab is bare and stoichiometric. A learned potential (PET-OMat) chose its cut and starting positions, from which r²SCAN+rVV10 relaxed it. A reconstruction may have been missed, and no other thickness was tried.", "The values leave out spin–orbit coupling."], "structure": {"cell": {"a": 19.641, "b": 4.435, "c": 9.053, "beta": 104.54}, "sites": [["La", "4i", 0.1684, 0, 0.1115], ["La", "4i", 0.1749, 0, 0.566], ["La", "4i", 0.488, 0, 0.7468], ["Sb", "2a", 0, 0, 0], ["P", "4i", 0.3313, 0, 0.6641], ["Te", "2c", 0, 0, 0.5], ["Te", "4i", 0.3374, 0, 0.1667]], "relaxed_in": "r²SCAN+rVV10", "starting_structure": "a calculated one from the Alexandria database", "slab": {"atoms": 48, "thickness_A": 17.5, "surface_cell": {"a": 8.87, "b": 10.07, "gamma": 77.3}}}, "values": {"surface_energy_J_per_m2": 1.16, "work_function_eV": 3.75, "tensile_surface_stress_averaged_over_directions_N_per_m": 0.8, "outer_atoms_move_out_from_slab_middle_A": {"Sb": 0.08}}, "ground_state": {"method": "r²SCAN+rVV10", "program": "dft", "energy_above_hull_meV_per_atom": 13, "magnetic_order": "none"}, "notes_on_the_results": {"notes": ["The cut breaks 9.2 La–Te (3.34 Å) and 6.9 La–Sb (3.16 to 3.21 Å) bonds per nm², for the two new faces together.", "Another cut of this face gives 1.28 J/m², as the mean of its two sides."]}, "run_times": {"this_property": ["The learned potential PET-OMat, first guess at the structure, which DFT may not use (12 atoms): 7 s on 4 vCPUs (Intel Xeon).", "The learned potential PET-OMat, screening and relaxations of candidate slabs, 3 runs (at most 112 atoms): from 45 s (1 face) to 3.7 min (16 faces) on 16 vCPUs (AMD EPYC), summing to 5.8 min.", "r²SCAN+rVV10 relaxation in a fixed cell, 4 runs (cell with vacuum): from 70 s (24 atoms, 36 k-points, 4 steps) to 3.1 min (48 atoms, 20 k-points, 4 steps) on 16 vCPUs, summing to 7.6 min.", "r²SCAN+rVV10 single point, 8 runs: from 75 s (12 atoms, 546 k-points) to 3.0 min (48 atoms, 42 k-points, cell with vacuum) on 16 vCPUs (Intel Xeon), summing to 15 min.", "Together these used 7.6 vCPU-hours.", "These runs were for 4 cuts of its faces together."]}}